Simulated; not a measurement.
{"series": "Zn on Si's site in Si, at each charge, as a scatterer of heat", "what_changes": "the charge", "about": "These values are gathered from the members' own records, and the series may have further members that aren't given here. A pair of members is compared in the methods that have both. The methods disagree on it if two put it in opposite orders, each by more than any stated margin, and it's otherwise too close to tell if one is within that margin. Signs are counted likewise. A percentage is null where the mean size is within the margin. Agreement between methods doesn't show that they're right.", "quantities": [{"quantity": "the thermal resistivity that 1e20 defects per cm³ add at 300 K, in m K/kW", "methods_and_checks": ["Each value is from VASP's force constants in that method, our T-matrix for one defect, and phono3py's Boltzmann equation, with our own sum over the three lowest branches. HSE06 and PBEsol take part of their force constants from r²SCAN, so the three aren't independent. Scattering by free carriers is left out, and for dopants that give them the measured added resistivity is typically four times r²SCAN's. For other impurities r²SCAN's is typically off by a factor of 1.6, either way. Both missed our pass mark of 1.5. Defects nearly always lower the conductivity, so the tally of signs says little here."], "members": [{"member": "a charge of 0", "note": "It's rough in every method, for a reason that its own record gives.", "r²SCAN": 8.86, "HSE06": 9.19, "PBEsol": 9.21}, {"member": "a charge of −2", "r²SCAN": 5.57, "HSE06": 5.53, "PBEsol": 6.16}], "agreement": {"all methods": {"on_each_member's_sign": {"agree": 2, "disagree": 0}, "on_each_pair's_order": {"agree": 1, "disagree": 0}}, "HSE06 against r²SCAN": {"on_each_member's_sign": {"agree": 2, "disagree": 0}, "on_each_pair's_order": {"agree": 1, "disagree": 0}, "mean_difference": 0.145, "mean_absolute_difference_as_percent_of_the_mean_size": 2.6, "mean_absolute_difference_in_changes_between_members_as_percent_of_their_mean_size": 11.2}, "PBEsol against r²SCAN": {"on_each_member's_sign": {"agree": 2, "disagree": 0}, "on_each_pair's_order": {"agree": 1, "disagree": 0}, "mean_difference": 0.47, "mean_absolute_difference_as_percent_of_the_mean_size": 6.5, "mean_absolute_difference_in_changes_between_members_as_percent_of_their_mean_size": 7.3}}}, {"quantity": "the fall in the conductivity, as a mean over directions, at 300 K with 1e20 defects per cm³, in per cent", "methods_and_checks": ["Each value is from VASP's force constants in that method, our T-matrix for one defect, and phono3py's Boltzmann equation, with our own sum over the three lowest branches. HSE06 and PBEsol take part of their force constants from r²SCAN, so the three aren't independent. Scattering by free carriers is left out, and for dopants that give them the measured added resistivity is typically four times r²SCAN's. For other impurities r²SCAN's is typically off by a factor of 1.6, either way. Both missed our pass mark of 1.5. Defects nearly always lower the conductivity, so the tally of signs says little here."], "members": [{"member": "a charge of 0", "note": "It's rough in every method, for a reason that its own record gives.", "r²SCAN": 58.5, "HSE06": 60.6, "PBEsol": 54.0}, {"member": "a charge of −2", "r²SCAN": 47.0, "HSE06": 48.1, "PBEsol": 44.0}], "agreement": {"margin": 1.0, "all methods": {"on_each_member's_sign": {"agree": 2, "disagree": 0}, "on_each_pair's_order": {"agree": 1, "disagree": 0}}, "HSE06 against r²SCAN": {"on_each_member's_sign": {"agree": 2, "disagree": 0}, "on_each_pair's_order": {"agree": 1, "disagree": 0}, "mean_difference": 1.6, "mean_absolute_difference_as_percent_of_the_mean_size": 3.0, "mean_absolute_difference_in_changes_between_members_as_percent_of_their_mean_size": 8.7}, "PBEsol against r²SCAN": {"on_each_member's_sign": {"agree": 2, "disagree": 0}, "on_each_pair's_order": {"agree": 1, "disagree": 0}, "mean_difference": -3.75, "mean_absolute_difference_as_percent_of_the_mean_size": 7.1, "mean_absolute_difference_in_changes_between_members_as_percent_of_their_mean_size": 13.0}}}, {"quantity": "the guest's mean stiffness against being moved alone, as a change in per cent from that of the atom that it replaces", "methods_and_checks": ["Each value is from VASP's force constants in that method, our T-matrix for one defect, and phono3py's Boltzmann equation, with our own sum over the three lowest branches. HSE06 and PBEsol take part of their force constants from r²SCAN, so the three aren't independent. Scattering by free carriers is left out, and for dopants that give them the measured added resistivity is typically four times r²SCAN's. For other impurities r²SCAN's is typically off by a factor of 1.6, either way. Both missed our pass mark of 1.5."], "members": [{"member": "a charge of 0", "note": "It's rough in every method, for a reason that its own record gives.", "r²SCAN": -49.0, "HSE06": -55.0, "PBEsol": -44.0}, {"member": "a charge of −2", "r²SCAN": -32.0, "HSE06": -35.0, "PBEsol": -29.0}], "agreement": {"margin": 2.0, "all methods": {"on_each_member's_sign": {"agree": 2, "disagree": 0}, "on_each_pair's_order": {"agree": 1, "disagree": 0}}, "HSE06 against r²SCAN": {"on_each_member's_sign": {"agree": 2, "disagree": 0}, "on_each_pair's_order": {"agree": 1, "disagree": 0}, "mean_difference": -4.5, "mean_absolute_difference_as_percent_of_the_mean_size": 11.1, "mean_absolute_difference_in_changes_between_members_as_percent_of_their_mean_size": 17.6}, "PBEsol against r²SCAN": {"on_each_member's_sign": {"agree": 2, "disagree": 0}, "on_each_pair's_order": {"agree": 1, "disagree": 0}, "mean_difference": 4.0, "mean_absolute_difference_as_percent_of_the_mean_size": 9.9, "mean_absolute_difference_in_changes_between_members_as_percent_of_their_mean_size": 11.8}}}]}